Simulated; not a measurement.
{"formula": "SrMgF4", "space_group": "Cmcm", "property": "band gap under pressure", "method": {"name": "r²SCAN, from cells of slightly less and more volume with the shape and atoms relaxed, at 0 K", "program": "dft", "known_error": "In our tests of r²SCAN on nine mostly stiff crystals without moments, the gap's dE/d ln V was on average 1.0 eV from the measured one and its dE/dP 7 meV per GPa, though a soft crystal's error per GPa can be many times that."}, "notes": ["The remaining notes are on the crystal's structure and ground state.", "A real form can lie above another if it is made at high pressure or temperature. DFT can also misrank two forms, as r²SCAN puts rutile above anatase, and hcp Co above bcc.", "The gap of a halide in r²SCAN is typically 25 to 35% too narrow, by our tests."], "caution": "The crystal's structure or ground state is in some doubt; see the notes after the results.", "structure": {"cell": {"a": 4.031, "b": 14.581, "c": 5.511}, "sites": [["Sr", "4c", 0, 0.3358, 0.25], ["Mg", "4c", 0, 0.0904, 0.25], ["F", "4a", 0, 0, 0], ["F", "4c", 0, 0.6, 0.25], ["F", "8f", 0, 0.1873, 0.0014]], "relaxed_in": "r²SCAN", "starting_structure": "a calculated one from the Materials Project"}, "values": {"gap_slope_with_pressure_meV_per_GPa": 124, "gap_slope_with_log_volume_eV": -6.58, "least_direct_gap_slope_with_log_volume_eV": -6.89, "hydrostatic_bulk_modulus_GPa": 53.2}, "ground_state": {"method": "r²SCAN", "program": "dft", "energy_above_hull_meV_per_atom": 54, "band_gap_eV": 7.36, "magnetic_order": "none"}, "notes_on_the_results": {"notes": ["With 2% less and more volume (steps of 0.02 in ln V), and the shape and atoms relaxed, the pressure changes by +1.09 and −1.04 GPa, which is a bulk modulus of 53.2 GPa. Each 1% of volume changes a by 0.18%, b by 0.61% and c by 0.21%.", "The r²SCAN gap changes by +136 meV when squeezed and by −127 meV when stretched, so dE/d ln V is −6.58 eV and dE/dP is 123.6 meV per GPa.", "The least direct gap changes by +139 meV when squeezed and by −137 meV when stretched, so its dE/d ln V is −6.89 eV and its dE/dP is 129.5 meV per GPa.", "The remaining notes are on the crystal's structure and ground state.", "Another structure of this formula, a measured one (COD 2012071) in space group P2_1, lies 38 meV per atom below the crystal."]}, "run_times": {"this_property": ["r²SCAN relaxation in a fixed cell, 6 runs (12 atoms, 240 k-points): from 7 s (2 steps) to 14 s (4 steps) on 16 vCPUs (AMD EPYC), summing to 63 s.", "r²SCAN single point with band energies, 3 runs (12 atoms, bands at 51 k-points): from 11 s (48 k-points) to 12 s (60 k-points) on 4 vCPUs (AMD EPYC), summing to 35 s.", "Together these used 19 vCPU-minutes."]}}